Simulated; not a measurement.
{"formula": "Tl5MnBr8", "space_group": "C2", "property": "magnetic ground state among collinear orders", "method": {"name": "r²SCAN+U+rVV10 (U = 1.7 eV on Mn)", "program": "dft", "known_error": "On oxides and halides with a U in our tests, it told rightly whether a magnet has a net moment or is an antiferromagnet in 158 of 184, missed measured ordered moments by 0.3 μB on average, and gave an order to 10 of 11 that really have none. Its competing phases and elements may have used any of our builds. Put on one zero, their energies agreed within 0.13 meV per atom in nine of ten, but about one magnetic run in fifty ended in another state."}, "notes": ["The moments are spins alone, and a site's is that within a sphere whose radius is about 0.4 of its atom's shortest bond.", "The values with spin–orbit coupling rest on a further run, with no atom moved and the spins started along c. All the others leave it out.", "In our tests on five chlorides and bromides, the gap in r²SCAN with a U was up to 1.5 eV too narrow."], "caution": "Some of these results are doubtful; see the notes after them.", "values": {"magnetic_order": "antiferromagnetic", "kind_of_order_is_decided_in_this_method": false, "net_moment_μB_per_formula_unit": 0.0, "site_moments_μB": {"Mn": [4.5, -4.5]}, "with_spin_orbit": {"sizes_of_spin_moments_μB": {"Mn": 4.5}}, "without_it_on_the_same_k_points": {"sizes_of_spin_moments_μB": {"Mn": 4.5}}}, "structure": {"cell": {"a": 12.767, "b": 10.305, "c": 13.576, "beta": 91.14}, "sites": [["Tl", "2a", 0, 0, 0], ["Tl", "2b", 0, 0.4687, 0.5], ["Tl", "4c", 0.0693, 0.8001, 0.3132], ["Tl", "4c", 0.0795, 0.3276, 0.8199], ["Tl", "4c", 0.1692, 0.5372, 0.0403], ["Tl", "4c", 0.1791, 0.0642, 0.5574], ["Mn", "4c", 0.2312, 0.2236, 0.2695], ["Br", "4c", 0.0707, 0.1168, 0.3484], ["Br", "4c", 0.1079, 0.6398, 0.8229], ["Br", "4c", 0.1166, 0.002, 0.8371], ["Br", "4c", 0.1345, 0.2053, 0.0748], ["Br", "4c", 0.1408, 0.4538, 0.2847], ["Br", "4c", 0.1487, 0.7341, 0.5684], ["Br", "4c", 0.1527, 0.8429, 0.0911], ["Br", "4c", 0.1901, 0.3606, 0.6286]], "relaxed_in": "r²SCAN+U+rVV10 (U = 1.7 eV on Mn)", "starting_structure": "a calculated one from the Alexandria database"}, "ground_state": {"method": "r²SCAN+U+rVV10", "program": "dft", "energy_above_hull_meV_per_atom": 49}, "notes_on_the_results": {"notes": ["By their coarse meshes of k-points, the list's energies can be several meV off.", "The runs in the list of orders had another structure, spin state or filling of the orbitals than the ground state, so their energies don't measure the coupling of its spins.", "The crystal's relaxation began in space group I-4 with 14 atoms in the primitive cell, and didn't keep that symmetry.", "The magnetic order is undecided, since the lowest states are too close to rank with confidence. One of them has a net moment of 5.0 μB per formula unit, and the values are for another. Spins are parallel out to 8.69 Å, and opposed in all of the Mn–Mn pairs at 8.97 Å and in none at 9.20 Å. The spins form (001) layers 6.3 to 7.3 Å apart, two up and two down. With its spins parallel, the net moment is 5.00 μB per formula unit, which counts the spin outside the spheres too.", "This is the lowest state found from 11 collinear starts. The list's distances and energies, per Mn, are from rougher runs with fewer k-points, on one structure from earlier in the search, far from the final one. With the two compared states relaxed and with the full k-points, this state lies 0.3 meV per Mn below parallel spins. The list leaves out further states, from +14.5 up.", "Parallel spins gain 269 meV per Mn by a distortion that changes the crystal's symmetry, to which an opposed order led, and the comparison allows for that."]}}